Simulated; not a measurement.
{"formula": "AgAlO2", "space_group": "R-3m", "property": "self-trapping of a carrier as a small polaron", "of": {"carrier": "electron"}, "method": {"name": "r²SCAN supercell at one k-point, searched from several distortions in PBEsol, with the carrier's self-interaction avoided by taking its energy from an orbital of the distorted, neutral cell and its forces from a run with a twentieth of it", "program": "VASP 6.6.1, with our DFT code for the permittivities", "known_error": "In 34 cases in oxides and halides, of which only three were free holes, it agreed with measurement on whether a carrier traps itself."}, "notes": ["A starting distortion around a single atom was calculated for Ag, and for no other element.", "The remaining notes are on the crystal's structure and ground state.", "r²SCAN puts Cu's and Ag's filled d levels too high, so such a compound's gap is typically 0.8 to 1.5 eV too narrow, and can close."], "values": {"trapping_energy_eV": 0.0}, "structure": {"cell": {"a": 2.88, "c": 18.39}, "sites": [["Ag", "3a", 0, 0, 0], ["Al", "3b", 0, 0, 0.5], ["O", "6c", 0, 0, 0.1148]], "relaxed_in": "r²SCAN", "starting_structure": "a calculated one from the Materials Cloud three-dimensional crystals database, as copied in the data set Massive Atomic Diversity"}, "ground_state": {"method": "r²SCAN", "program": "our DFT code", "energy_above_hull_meV_per_atom": 0, "magnetic_order": "none"}, "notes_on_the_results": {"notes": ["The supercell has 72 atoms, and its images lie 9.5 Å apart. In that cell, at one mean-value k-point, away from Γ, VASP relaxed two starting distortions with PBEsol, in which none bound the electron, and then the likeliest of them with r²SCAN. In r²SCAN, at that k-point, the undistorted cell's lowest empty orbital is 60% on Ag and 36% on O, counting only what lies within spheres about the atoms, which would miss much of it if it is s-like.", "No self-trapped electron was found. From the likeliest starting structure it spread too far to count as localised in both functionals, even when the forces that it exerts on the atoms were artificially increased. So the trapping energy is given as 0. A large polaron, wider than the cell, isn't ruled out."]}, "run_times": {"this_property": ["Our DFT code, r²SCAN single point (4 atoms, 256 k-points): 3 s on 4 vCPUs (AMD EPYC).", "Our DFT code, r²SCAN DFPT Γ-point phonons, permittivity and Born charges with their ground state (4 atoms, 256 k-points, 256-point k-mesh for the density and further k-points of its own for the field's response): 12 s on 4 vCPUs (AMD EPYC)."]}}